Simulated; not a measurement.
{"formula": "BaCo4InO7", "space_group": "P1", "property": "electronic permittivity and Born charges", "method": {"name": "HSE06 perturbation theory, with the ions held, on the structure from r²SCAN+U (U = 2.3 eV on Co), in its magnetic order", "program": "dft", "known_error": "In our tests of HSE06 on 15 magnetic insulators, beside four in which it gave no value or didn't finish, the electronic permittivity was typically 6% from the measured one, and no crystal's mean error was much over 10%, except in two compounds of Eu, whose values were 20 and 51% too high."}, "notes": ["The indices and the reflectance, at normal incidence, hold well below the gap and above the vibrations, and the polarisability is by Clausius and Mossotti's relation. A single permittivity is a mean over directions, and the single index and the reflectance follow from the mean electronic permittivity. The principal indices are listed lowest first, and the birefringence is their spread.", "Tensors have x along a and y in the plane of a and b, and a Born tensor is that of the atom at its site's listed position, with a row for each direction of the field. An element's sites are numbered in the structure's order.", "The structure's stability wasn't tested in HSE06.", "The remaining notes are on the crystal's structure and ground state.", "In our tests on oxides, the gap in r²SCAN with a U missed measured ones by 0.5 eV on average, and was about as often too wide as too narrow.", "r²SCAN+U can choose the wrong magnetic order, or give one to a crystal that really has none.", "With a U, an order of the d orbitals can distort a crystal far more than it really does."], "caution": "Some of these results are doubtful; see the notes after them.", "values": {"electronic_permittivity": 4.63, "refractive_index": 2.15, "principal_refractive_indices": [2.128, 2.141, 2.188], "birefringence": 0.061, "reflectance_below_the_gap": 0.134, "electronic_polarisability_Å3_per_formula_unit": 22.3, "electronic_permittivity_tensor": [[4.76, -0.07, 0.01], [-0.07, 4.61, -0.01], [0.01, -0.01, 4.53]], "born_charges_e": [{"site": "Ba1", "mean": 2.75, "tensor": [[2.9, -0.09, -0.02], [-0.07, 2.72, 0.07], [0.1, 0.02, 2.64]]}, {"site": "Ba2", "mean": 2.75, "tensor": [[2.79, -0.11, 0.11], [-0.13, 2.8, 0.02], [-0.03, 0.04, 2.66]]}, {"site": "Co1", "mean": 2.02, "tensor": [[2.2, -0.04, -0.07], [0.04, 1.94, -0.3], [0.12, -0.24, 1.93]]}, {"site": "Co2", "mean": 2.03, "tensor": [[2.12, 0.09, 0.17], [0.12, 2.0, 0.09], [0.03, 0.03, 1.96]]}, {"site": "Co3", "mean": 1.96, "tensor": [[1.95, 0.07, 0.03], [-0.13, 2.06, 0.13], [0.09, 0.03, 1.86]]}, {"site": "Co4", "mean": 3.12, "tensor": [[3.48, 0.07, 0.2], [0.13, 2.75, -0.27], [0.08, -0.23, 3.14]]}, {"site": "Co5", "mean": 2.12, "tensor": [[1.94, 0.1, -0.04], [0.01, 2.13, 0.11], [-0.14, 0.14, 2.29]]}, {"site": "Co6", "mean": 2.08, "tensor": [[1.97, 0.04, 0.17], [0.16, 2.04, -0.11], [0.1, -0.07, 2.24]]}, {"site": "Co7", "mean": 2.06, "tensor": [[1.89, -0.12, -0.18], [-0.09, 2.25, -0.24], [-0.25, -0.09, 2.03]]}, {"site": "Co8", "mean": 3.09, "tensor": [[3.18, -0.12, -0.46], [-0.05, 3.32, 0.11], [-0.35, 0.06, 2.75]]}, {"site": "In1", "mean": 3.7, "tensor": [[3.4, 0.31, -0.24], [0.21, 3.82, 0.07], [-0.27, 0.1, 3.88]]}, {"site": "In2", "mean": 3.71, "tensor": [[3.54, 0.25, 0.19], [0.29, 3.71, -0.17], [0.18, -0.11, 3.89]]}, {"site": "O1", "mean": -2.17, "tensor": [[-2.21, -0.17, 0.12], [-0.24, -2.0, 0.14], [0, 0.04, -2.29]]}, {"site": "O2", "mean": -2.15, "tensor": [[-2.14, -0.09, 0.29], [-0.12, -2.24, -0.13], [0.34, -0.22, -2.08]]}, {"site": "O3", "mean": -2.17, "tensor": [[-2.19, -0.02, -0.31], [-0.04, -2.28, 0.22], [-0.38, 0.19, -2.05]]}, {"site": "O4", "mean": -2.34, "tensor": [[-2.68, -0.4, 0.22], [-0.29, -2.44, 0.54], [0.33, 0.55, -1.9]]}, {"site": "O5", "mean": -2.35, "tensor": [[-2.79, -0.48, -0.46], [-0.29, -2.27, -0.45], [-0.23, -0.42, -1.99]]}, {"site": "O6", "mean": -2.18, "tensor": [[-2.14, -0.25, -0.16], [-0.29, -2.04, -0.02], [0.08, 0.11, -2.38]]}, {"site": "O7", "mean": -2.15, "tensor": [[-1.79, -0.16, 0.01], [-0.09, -2.34, -0.1], [0.02, 0.09, -2.33]]}, {"site": "O8", "mean": -2.3, "tensor": [[-2.09, 0.26, -0.02], [0.28, -1.76, 0.09], [0.06, -0.13, -3.06]]}, {"site": "O9", "mean": -2.35, "tensor": [[-2.02, 0.13, -0.23], [-0.19, -3.07, -0.56], [-0.3, -0.45, -1.95]]}, {"site": "O10", "mean": -2.21, "tensor": [[-2.58, 0.25, 0.2], [0.09, -2.03, -0.02], [0.14, -0.01, -2.04]]}, {"site": "O11", "mean": -2.22, "tensor": [[-2.43, 0.3, -0.12], [0.38, -2.19, 0.15], [0.02, 0.06, -2.04]]}, {"site": "O12", "mean": -2.31, "tensor": [[-2.31, -0.12, 0.41], [-0.03, -2.62, 0.45], [0.28, 0.55, -1.99]]}, {"site": "O13", "mean": -2.2, "tensor": [[-1.82, 0.01, 0.04], [0.02, -2.4, 0.15], [0.04, -0.03, -2.37]]}, {"site": "O14", "mean": -2.29, "tensor": [[-2.2, 0.31, 0.16], [0.3, -1.86, 0.02], [-0.05, -0.01, -2.8]]}]}, "structure": {"cell": {"a": 6.215, "b": 6.236, "c": 10.156, "alpha": 90.29, "beta": 90.16, "gamma": 119.88}, "sites": [["Ba", "1a", 0, 0, 0], ["Ba", "1a", 0.3281, 0.6735, 0.5052], ["Co", "1a", 0.0117, 0.498, 0.8145], ["Co", "1a", 0.3216, 0.1593, 0.3152], ["Co", "1a", 0.4831, 0.9994, 0.8149], ["Co", "1a", 0.5051, 0.5236, 0.8196], ["Co", "1a", 0.6574, 0.3375, 0.5647], ["Co", "1a", 0.6698, 0.3347, 0.0654], ["Co", "1a", 0.8175, 0.6835, 0.3151], ["Co", "1a", 0.8534, 0.1817, 0.3157], ["In", "1a", 0.3238, 0.6789, 0.1246], ["In", "1a", 0.9985, 0.9971, 0.6232], ["O", "1a", 0.0056, 0.4437, 0.0039], ["O", "1a", 0.1391, 0.8365, 0.2319], ["O", "1a", 0.154, 0.8232, 0.7419], ["O", "1a", 0.1833, 0.3711, 0.2665], ["O", "1a", 0.1983, 0.3478, 0.7405], ["O", "1a", 0.3219, 0.1103, 0.5026], ["O", "1a", 0.4469, 0.0005, 0.0033], ["O", "1a", 0.541, 0.5504, 0.0022], ["O", "1a", 0.6609, 0.8676, 0.2483], ["O", "1a", 0.664, 0.3473, 0.7592], ["O", "1a", 0.6709, 0.3354, 0.2595], ["O", "1a", 0.6879, 0.8545, 0.7612], ["O", "1a", 0.7731, 0.6719, 0.5034], ["O", "1a", 0.8685, 0.2032, 0.5024]], "relaxed_in": "r²SCAN+U (U = 2.3 eV on Co)", "starting_structure": "a calculated one from the Materials Project"}, "ground_state": {"method": "r²SCAN+U", "program": "dft", "energy_above_hull_meV_per_atom": 17, "magnetic_order": "ferrimagnetic"}, "notes_on_the_results": {"notes": ["Where the gap without exact exchange is narrow or closed, as it is here, HSE06's electronic permittivity can be far off.", "The remaining notes are on the crystal's structure and ground state.", "The crystal's relaxation moved far from the starting structure.", "The crystal's relaxation began in space group P6_3mc with 26 atoms in the primitive cell, and didn't keep that symmetry.", "Its opposed Co moments are equal, as in an antiferromagnet, and it counts as ferrimagnetic only because no symmetry relates their sites."]}, "run_times": {"this_property": ["HSE06 single point (26 atoms, 32 k-points, spin-polarised): 40 min on 16 vCPUs (AMD EPYC).", "HSE06 DFPT permittivity and Born charges with their ground state (26 atoms, 32 k-points, spin-polarised): 3.6 h on 32 vCPUs (AMD EPYC).", "Together these used 127 vCPU-hours."]}}